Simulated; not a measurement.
{"formula": "CaWO4", "space_group": "I4_1/a", "property": "point defect", "of": {"defect": "interstitial Ca"}, "method": {"name": "HSE06 supercell at one k-point, with the atoms held where r²SCAN left them after a search in PBEsol, and corrected for its size", "program": "VASP 6.6.1, with our DFT code for the band gap and the permittivities, and pydefect 0.10.1 for the correction", "known_error": "This sort of defect wasn't checked systematically, but donors' levels deeper than 0.1 eV were 0.3 eV from measured ones on average, and anion vacancies' 0.5 eV."}, "notes": ["Charges from +2 to −2 were calculated, in a supercell of 60 atoms whose images lie 10.0 Å apart. There, at one mean-value k-point, away from Γ, VASP relaxed twelve defect structures with PBEsol, and then, with r²SCAN, the best at each charge that the defect held. A relaxation stops, often at its first step in the second functional, once it is predicted to gain under 4 meV more in the first or 8 meV in the second, and that gain is counted. One that runs out of steps may have up to 50 meV left. The size correction (after Kumagai and Oba) uses a static permittivity of 9.3 to 10.9 by axis.", "Only its likeliest places were calculated, so a lower one may have been missed.", "The remaining notes are on the crystal's structure and ground state.", "In a wide-gap oxide of Ti, V, Nb, Ta, Mo or W, the gap in r²SCAN is typically 0 to 15% below the measured edge of absorption, by our tests."], "caution": "Some of these results are doubtful; see the notes after them.", "values": {"stable_charges": null, "transition_levels": null}, "structure": {"origin_choice": 2, "cell": {"a": 5.243, "c": 11.341}, "sites": [["Ca", "4a", 0, 0.25, 0.125], ["W", "4b", 0, 0.25, 0.625], ["O", "16f", 0.1535, 0.0087, 0.711]], "relaxed_in": "r²SCAN", "starting_structure": "a calculated one from the Materials Project"}, "ground_state": {"method": "r²SCAN", "program": "our DFT code", "energy_above_hull_meV_per_atom": 0, "magnetic_order": "none"}, "notes_on_the_results": {"notes": ["VASP then ran HSE06 on five of the defect's structures and on the perfect cell, with the atoms held. Those are the states that were stable in r²SCAN or might become so, and the hybrid hasn't tested any other charge. The valence-band top is the perfect cell's highest level, moved by r²SCAN's step from its k-point to the true top, and the gap of 5.7 eV is HSE06's by our DFT code. These values leave out spin–orbit coupling, which narrows the ground state's gap by 0.04 eV.", "Its levels in HSE06 aren't settled, since not every run finished soundly.", "Counting from the valence-band top, the study from r²SCAN's energies, in the same gap, has (+2/+1) at 3.87 eV; (+1/0) at 4.55 eV; (0/−1) at 4.82 eV. Not all of that study's levels are settled.", "These further numbers aren't settled. By HSE06's own states, at +2, +1 and −1, (+2/+1) lies 1.82 eV below the conduction-band bottom, and (+1/−1) lies 1.02 eV below the conduction-band bottom.", "The remaining notes are on the crystal's structure and ground state.", "The crystal's relaxation began in space group C2/c with 12 atoms in the primitive cell, and ended within 0.03 Å of the higher symmetry of space group I4_1/a.", "An estimate puts this formula's other structure higher. It rests on a stored DFT result in our DFT code's r²SCAN+rVV10, shifted by a fit to the scale of our DFT code's r²SCAN. Only the shift depends on a structure that a learned potential relaxed."]}, "run_times": {"this_property": ["Our DFT code, r²SCAN single point, 2 runs (12 atoms): 8 s (60 k-points) and 14 s (245 k-points) on 4 vCPUs (AMD EPYC).", "Our DFT code, HSE06 single point with band energies (12 atoms, 32 k-points, bands at 2 k-points): 32 s on 16 vCPUs (AMD EPYC).", "Our DFT code, r²SCAN single point with band energies (12 atoms, 128 k-points, bands at 4 k-points): 10 s on 4 vCPUs (AMD EPYC).", "Our DFT code, r²SCAN DFPT Γ-point phonons, permittivity and Born charges with their ground state (12 atoms, 60 k-points, 60-point k-mesh for the density and further k-points of its own for the field's response): 18 s on 16 vCPUs (AMD EPYC).", "pydefect, finite-size charge corrections, 16 runs: 2 to 3 s each on 4 vCPUs (AMD EPYC), summing to 34 s.", "Its runs, timed or not, include those on the perfect crystal, and the semilocal search for the defect's structures."]}}